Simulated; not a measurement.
{"formula": "Ba2BiV2O7(PO4)", "space_group": "P2_1/c", "property": "effective masses", "method": {"name": "r²SCAN without spin–orbit coupling or phonons, as the bare bands' conductivity masses, averaged over each edge's carriers at 300 K", "program": "The DFT code and BoltzTraP2 26.3.1"}, "notes": ["A carrier's mass is the harmonic mean over directions.", "The distance to the next band is the least at one k-point, among the states within 0.1 eV of the edge.", "A density-of-states mass gives the effective density of states at 300 K, and can lie under the conductivity mass where a band isn't parabolic.", "Spin–orbit coupling on its heavy atoms can change the masses markedly.", "Values are capped at 50 mₑ. A heavier mass is only rough, and the interpolation's noise can make it far too light.", "Coordinates of k are in the reciprocal axes of the conventional cell.", "The remaining notes are on the crystal's structure and ground state.", "With spin–orbit coupling a gap in r²SCAN is usually too narrow, so it needn't be nearer the real one than the gap without."], "caution": "Some of these results are doubtful; see the notes after them.", "structure": {"cell": {"a": 12.272, "b": 7.726, "c": 10.928, "beta": 103.06}, "sites": [["Ba", "4e", 0.0538, 0.2473, 0.3891], ["Ba", "4e", 0.2784, 0.732, 0.9454], ["Bi", "4e", 0.4966, 0.5007, 0.72], ["V", "4e", 0.1843, 0.0175, 0.174], ["V", "4e", 0.1879, 0.02, 0.6708], ["P", "4e", 0.4053, 0.246, 0.4779], ["O", "4e", 0.1103, 0.5582, 0.7728], ["O", "4e", 0.1149, 0.5596, 0.0355], ["O", "4e", 0.1219, 0.5565, 0.533], ["O", "4e", 0.1274, 0.5554, 0.2812], ["O", "4e", 0.1694, 0.2488, 0.1674], ["O", "4e", 0.3013, 0.1362, 0.4502], ["O", "4e", 0.3158, 0.569, 0.7167], ["O", "4e", 0.3207, 0.5606, 0.1954], ["O", "4e", 0.3835, 0.0579, 0.9791], ["O", "4e", 0.4796, 0.2161, 0.378], ["O", "4e", 0.4846, 0.2037, 0.6103]], "relaxed_in": "r²SCAN", "starting_structure": "a calculated one from the Materials Project"}, "values": {"electron_mass_mₑ": 5.1, "electron_masses_by_direction_mₑ": {"along c": 3.5, "along b": 5.1, "normal to the bc plane": 9.6}, "electron_density_of_states_mass_mₑ": 6.7, "effective_density_of_conduction_states_at_300_K_per_cm3": 4.4e+20, "conduction_bottom_at": "near k = (0.47, 0.3, 0)", "distance_to_the_next_conduction_band_eV": 0.0, "hole_mass_mₑ": 14, "hole_masses_by_direction_mₑ": {"at 2° from c": 8.4, "along b": 10, "at 2° from the normal to the bc plane": "over 50"}, "hole_density_of_states_mass_mₑ": 11, "effective_density_of_valence_states_at_300_K_per_cm3": 9.7e+20, "valence_top_at": "near k = (0, 0.22, 0)", "distance_to_the_next_valence_band_eV": 0.0}, "ground_state": {"method": "r²SCAN", "program": "dft", "energy_above_hull_meV_per_atom": 7, "magnetic_order": "none"}, "notes_on_the_results": {"notes": ["The valence band comes within 0.02 eV of its top at a point near k = (0.47, 0.3, 0) too.", "Holes, whose edge lies at a point near k = (0, 0.22, 0): 8.41 mₑ at 2° from c, 10.3 along b and 150 at 2° from the normal to the bc plane, with a harmonic mean of 13.5. Their band comes within 0.02 eV of that edge at a point near k = (0.47, 0.3, 0), where the gap counts as direct. Their density-of-states mass, with all bands and valleys, is 11.5 mₑ. At the edge's own wavevector, the next band lies 0.12 eV lower. Among the states within 0.1 eV of the edge, that vertical distance falls to zero.", "The remaining notes are on the crystal's structure and ground state.", "The ground state's band edges weren't searched for again with spin–orbit coupling, so its gap with that may be too wide.", "Without spin–orbit coupling, a wide gap in r²SCAN of an oxide of Bi is typically within about 10% of the measured edge of absorption."], "on_the_method": {"known_error": "We have no test on bands as narrow as its electrons' and holes', whose masses depend strongly on the functional, and whose real carriers often hop as small polarons."}}, "run_times": {"this_property": ["r²SCAN single point with band energies, 6 runs (68 atoms, 12 k-points): from 14 s (bands at 2 k-points) to 4.4 min (bands at 320 k-points) on 16 vCPUs, summing to 14 min.", "BoltzTraP2, band interpolation and Boltzmann transport (68 atoms, 26 bands, 341 irreducible k-points): 5 s on 4 vCPUs (AMD EPYC).", "Together these used 3.7 vCPU-hours."]}}